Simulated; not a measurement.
{"series": "Hf0.5Zr0.5O2 with 2 Ce on cation sites, in a cell of 32 formula units, as a (001) film", "what_changes": "the strain", "about": "These values are gathered from the members' own records, and the series may have further members that aren't given here. A pair of members is compared in the methods that have both. The methods disagree on it if two put it in opposite orders, each by more than any stated margin, and it's otherwise too close to tell if one is within that margin. Signs are counted likewise. A percentage is null where the mean size is within the margin. Agreement between methods doesn't show that they're right.", "quantities": [{"quantity": "the monoclinic (P2₁/c) phase's energy over that of the polar phase in the film's named orientation, in meV per formula unit", "methods_and_checks": ["DFT, from structures that the learned potential PET-MAD proposed. Each semilocal functional has its own relaxations, and any other method is a single point on those of r²SCAN+rVV10. A film is a bulk cell, strained from its own composition's stress-free polar phase. This phase takes its lowest orientation on that plane in r²SCAN+rVV10, while the polar one that it's set against isn't turned. The other methods mostly keep that orientation, which needn't be their lowest. The nearest checks against measurements follow, for r²SCAN+rVV10. The tetragonal phase's energy over the monoclinic's at 0 K, against the heats of that change in hot HfO2 and ZrO2: 28% too high on 2 values (mark 30%); the change is 98% off. This missed our marks. Whether the dopants with which one lab found a high remanent polarisation (Y, La, Sr, Ba, Nd, Sm and Er) favour polar over monoclinic HfO2, at 6.25%, more than those with a low one (Al, Ga, In, Mg, Co and Ni): 42 of 42 pairs go the right way. This met our marks. The order within either group wasn't tested. Which way HfO2's phases move with more Y, Sr, Ba, Mg or Ce, against experiment: 5 of 6 go the right way. This met our marks. The wrong one is Mg's."], "members": [{"member": "-3%", "r²SCAN+rVV10": -14.6, "r²SCAN": -31.8, "PBEsol": -30.1, "LDA": -15.3, "HSE06": -38.8}, {"member": "-2%", "r²SCAN+rVV10": -14.2, "r²SCAN": -30.4, "PBEsol": -30.3, "LDA": -16.1, "HSE06": -38.2}, {"member": "-1%", "r²SCAN+rVV10": -15.9, "r²SCAN": -31.2, "PBEsol": -32.4, "LDA": -19.2, "HSE06": -39.5}, {"member": "0%", "r²SCAN+rVV10": -19.1, "r²SCAN": -33.4, "PBEsol": -36.1, "LDA": -24.0, "HSE06": -42.3}, {"member": "1%", "r²SCAN+rVV10": -23.3, "r²SCAN": -36.2, "PBEsol": -40.9, "LDA": -30.2, "HSE06": -45.7}, {"member": "2%", "r²SCAN+rVV10": -55.8, "r²SCAN": -73.2, "PBEsol": -73.7, "LDA": -61.7, "HSE06": -86.1}, {"member": "3%", "r²SCAN+rVV10": -88.7, "r²SCAN": -102.6, "PBEsol": -105.7, "LDA": -97.2, "HSE06": -115.0}], "agreement": {"margin": 2.0, "all methods": {"on_each_member's_sign": {"agree": 7, "disagree": 0}, "on_each_pair's_order": {"agree": 17, "disagree": 0, "too_close_to_tell": 4}}, "r²SCAN against r²SCAN+rVV10": {"on_each_member's_sign": {"agree": 7, "disagree": 0}, "on_each_pair's_order": {"agree": 17, "disagree": 0, "too_close_to_tell": 4}, "mean_difference": -15.3, "mean_absolute_difference_as_percent_of_the_mean_size": 46.3, "mean_absolute_difference_in_changes_between_members_as_percent_of_their_mean_size": 7.0}, "PBEsol against r²SCAN+rVV10": {"on_each_member's_sign": {"agree": 7, "disagree": 0}, "on_each_pair's_order": {"agree": 18, "disagree": 0, "too_close_to_tell": 3}, "mean_difference": -16.8, "mean_absolute_difference_as_percent_of_the_mean_size": 50.8, "mean_absolute_difference_in_changes_between_members_as_percent_of_their_mean_size": 3.4}, "LDA against r²SCAN+rVV10": {"on_each_member's_sign": {"agree": 7, "disagree": 0}, "on_each_pair's_order": {"agree": 18, "disagree": 0, "too_close_to_tell": 3}, "mean_difference": -4.59, "mean_absolute_difference_as_percent_of_the_mean_size": 13.9, "mean_absolute_difference_in_changes_between_members_as_percent_of_their_mean_size": 11.5}, "HSE06 against r²SCAN+rVV10": {"on_each_member's_sign": {"agree": 7, "disagree": 0}, "on_each_pair's_order": {"agree": 18, "disagree": 0, "too_close_to_tell": 3}, "mean_difference": -24.9, "mean_absolute_difference_as_percent_of_the_mean_size": 75.1, "mean_absolute_difference_in_changes_between_members_as_percent_of_their_mean_size": 9.7}}}, {"quantity": "the tetragonal (P4₂/nmc) phase's energy over that of the polar phase in the film's named orientation, in meV per formula unit", "methods_and_checks": ["DFT, from structures that the learned potential PET-MAD proposed. Each semilocal functional has its own relaxations, and any other method is a single point on those of r²SCAN+rVV10. A film is a bulk cell, strained from its own composition's stress-free polar phase. This phase takes its lowest orientation on that plane in r²SCAN+rVV10, while the polar one that it's set against isn't turned. The other methods mostly keep that orientation, which needn't be their lowest. The nearest checks against measurements follow, for r²SCAN+rVV10. The tetragonal phase's energy over the monoclinic's at 0 K, against the heats of that change in hot HfO2 and ZrO2: 28% too high on 2 values (mark 30%); the change is 98% off. This missed our marks. Whether the dopants with which one lab found a high remanent polarisation (Y, La, Sr, Ba, Nd, Sm and Er) favour polar over monoclinic HfO2, at 6.25%, more than those with a low one (Al, Ga, In, Mg, Co and Ni): 42 of 42 pairs go the right way. This met our marks. The order within either group wasn't tested. Which way HfO2's phases move with more Y, Sr, Ba, Mg or Ce, against experiment: 5 of 6 go the right way. This met our marks. The wrong one is Mg's."], "members": [{"member": "-3%", "r²SCAN+rVV10": 5.4, "r²SCAN": 8.8, "PBEsol": 1.4, "LDA": -14.1, "HSE06": 2.0}, {"member": "-2%", "r²SCAN+rVV10": 33.1, "r²SCAN": 38.5, "PBEsol": 26.8, "LDA": 9.1, "HSE06": 32.5}, {"member": "-1%", "r²SCAN+rVV10": 41.2, "r²SCAN": 44.9, "PBEsol": 36.3, "LDA": 23.0, "HSE06": 41.4}, {"member": "0%", "note": "Its own record lists a doubt. In r²SCAN, the tetragonal phase relaxed to a structure nearer to the monoclinic phase.", "r²SCAN+rVV10": 47.3, "PBEsol": 43.7, "LDA": 34.9, "HSE06": 47.8}, {"member": "1%", "note": "No value, as the tetragonal phase relaxed to a structure nearer to the monoclinic phase."}, {"member": "2%", "note": "No value, as the tetragonal phase relaxed to a structure nearer to the monoclinic phase."}, {"member": "3%", "note": "No value, as the tetragonal phase relaxed to a structure nearer to the monoclinic phase."}], "agreement": {"margin": 2.0, "all methods": {"on_each_member's_sign": {"agree": 3, "disagree": 1}, "on_each_pair's_order": {"agree": 6, "disagree": 0}}, "PBEsol against r²SCAN+rVV10": {"on_each_member's_sign": {"agree": 3, "disagree": 0, "too_close_to_tell": 1}, "on_each_pair's_order": {"agree": 6, "disagree": 0}, "mean_difference": -4.7, "mean_absolute_difference_as_percent_of_the_mean_size": 14.8, "mean_absolute_difference_in_changes_between_members_as_percent_of_their_mean_size": 6.7}, "LDA against r²SCAN+rVV10": {"on_each_member's_sign": {"agree": 3, "disagree": 1}, "on_each_pair's_order": {"agree": 6, "disagree": 0}, "mean_difference": -18.5, "mean_absolute_difference_as_percent_of_the_mean_size": 58.3, "mean_absolute_difference_in_changes_between_members_as_percent_of_their_mean_size": 27.0}, "HSE06 against r²SCAN+rVV10": {"on_each_member's_sign": {"agree": 3, "disagree": 0, "too_close_to_tell": 1}, "on_each_pair's_order": {"agree": 6, "disagree": 0}, "mean_difference": -0.825, "mean_absolute_difference_as_percent_of_the_mean_size": 3.7, "mean_absolute_difference_in_changes_between_members_as_percent_of_their_mean_size": 9.3}, "r²SCAN against r²SCAN+rVV10": {"on_each_member's_sign": {"agree": 3, "disagree": 0}, "on_each_pair's_order": {"agree": 3, "disagree": 0}, "mean_difference": 4.17, "mean_absolute_difference_as_percent_of_the_mean_size": 15.7, "mean_absolute_difference_in_changes_between_members_as_percent_of_their_mean_size": 5.6}}}, {"quantity": "the best-oriented polar phase's energy over that of the polar phase in the film's named orientation, in meV per formula unit", "methods_and_checks": ["DFT, from structures that the learned potential PET-MAD proposed. Each semilocal functional has its own relaxations, and any other method is a single point on those of r²SCAN+rVV10. A film is a bulk cell, strained from its own composition's stress-free polar phase. This phase takes its lowest orientation on that plane in r²SCAN+rVV10, while the polar one that it's set against isn't turned. The other methods mostly keep that orientation, which needn't be their lowest. The nearest checks against measurements follow, for r²SCAN+rVV10. The tetragonal phase's energy over the monoclinic's at 0 K, against the heats of that change in hot HfO2 and ZrO2: 28% too high on 2 values (mark 30%); the change is 98% off. This missed our marks. Whether the dopants with which one lab found a high remanent polarisation (Y, La, Sr, Ba, Nd, Sm and Er) favour polar over monoclinic HfO2, at 6.25%, more than those with a low one (Al, Ga, In, Mg, Co and Ni): 42 of 42 pairs go the right way. This met our marks. The order within either group wasn't tested. Which way HfO2's phases move with more Y, Sr, Ba, Mg or Ce, against experiment: 5 of 6 go the right way. This met our marks. The wrong one is Mg's."], "members": [{"member": "-3%", "r²SCAN+rVV10": -63.3, "r²SCAN": -61.1, "PBEsol": -60.1, "LDA": -63.0, "HSE06": -64.6}, {"member": "-2%", "r²SCAN+rVV10": -23.8, "r²SCAN": -22.7, "PBEsol": -22.9, "LDA": -24.4, "HSE06": -26.3}, {"member": "-1%", "r²SCAN+rVV10": 0.0, "r²SCAN": 0.0, "PBEsol": 0.0, "LDA": 0.0, "HSE06": 0.0}, {"member": "0%", "r²SCAN+rVV10": 0.0, "r²SCAN": 0.0, "PBEsol": 0.0, "LDA": 0.0, "HSE06": 0.0}, {"member": "1%", "r²SCAN+rVV10": -4.5, "r²SCAN": -4.6, "PBEsol": -4.2, "LDA": -3.9, "HSE06": -4.1}, {"member": "2%", "r²SCAN+rVV10": -12.0, "r²SCAN": -12.2, "PBEsol": -10.9, "LDA": -10.5, "HSE06": -11.6}, {"member": "3%", "r²SCAN+rVV10": -21.0, "r²SCAN": -21.3, "PBEsol": -19.2, "LDA": -18.8, "HSE06": -20.9}], "agreement": {"margin": 2.0, "all methods": {"on_each_member's_sign": {"agree": 5, "disagree": 0, "too_close_to_tell": 2}, "on_each_pair's_order": {"agree": 19, "disagree": 0, "too_close_to_tell": 2}}, "r²SCAN against r²SCAN+rVV10": {"on_each_member's_sign": {"agree": 5, "disagree": 0, "too_close_to_tell": 2}, "on_each_pair's_order": {"agree": 19, "disagree": 0, "too_close_to_tell": 2}, "mean_difference": 0.386, "mean_absolute_difference_as_percent_of_the_mean_size": 3.1, "mean_absolute_difference_in_changes_between_members_as_percent_of_their_mean_size": 4.0}, "PBEsol against r²SCAN+rVV10": {"on_each_member's_sign": {"agree": 5, "disagree": 0, "too_close_to_tell": 2}, "on_each_pair's_order": {"agree": 20, "disagree": 0, "too_close_to_tell": 1}, "mean_difference": 1.04, "mean_absolute_difference_as_percent_of_the_mean_size": 5.9, "mean_absolute_difference_in_changes_between_members_as_percent_of_their_mean_size": 5.5}, "LDA against r²SCAN+rVV10": {"on_each_member's_sign": {"agree": 5, "disagree": 0, "too_close_to_tell": 2}, "on_each_pair's_order": {"agree": 20, "disagree": 0, "too_close_to_tell": 1}, "mean_difference": 0.571, "mean_absolute_difference_as_percent_of_the_mean_size": 4.2, "mean_absolute_difference_in_changes_between_members_as_percent_of_their_mean_size": 4.7}, "HSE06 against r²SCAN+rVV10": {"on_each_member's_sign": {"agree": 5, "disagree": 0, "too_close_to_tell": 2}, "on_each_pair's_order": {"agree": 20, "disagree": 0, "too_close_to_tell": 1}, "mean_difference": -0.414, "mean_absolute_difference_as_percent_of_the_mean_size": 3.8, "mean_absolute_difference_in_changes_between_members_as_percent_of_their_mean_size": 4.8}}}, {"quantity": "the polar phase's gap, in eV", "methods_and_checks": ["DFT, from structures that the learned potential PET-MAD proposed. Each semilocal functional has its own relaxations, and any other method is a single point on those of r²SCAN+rVV10. A film is a bulk cell, strained from its own composition's stress-free polar phase. The gap counts a defect's level. The nearest checks against measurements follow. The HSE06 gap, against a film of Hf0.5Zr0.5O2: 6% too high on 1 value (mark 10%). This met our marks."], "members": [{"member": "-3%", "r²SCAN+rVV10": 2.52, "r²SCAN": 2.47, "PBEsol": 2.21, "LDA": 2.26, "HSE06": 4.18}, {"member": "-2%", "r²SCAN+rVV10": 2.48, "r²SCAN": 2.43, "PBEsol": 2.18, "LDA": 2.23, "HSE06": 4.13}, {"member": "-1%", "r²SCAN+rVV10": 2.43, "r²SCAN": 2.38, "PBEsol": 2.14, "LDA": 2.2, "HSE06": 4.07}, {"member": "0%", "r²SCAN+rVV10": 2.38, "r²SCAN": 2.33, "PBEsol": 2.09, "LDA": 2.15, "HSE06": 3.99}, {"member": "1%", "r²SCAN+rVV10": 2.32, "r²SCAN": 2.28, "PBEsol": 2.04, "LDA": 2.11, "HSE06": 3.92}, {"member": "2%", "r²SCAN+rVV10": 2.27, "r²SCAN": 2.24, "PBEsol": 2.0, "LDA": 2.06, "HSE06": 3.85}, {"member": "3%", "r²SCAN+rVV10": 2.23, "r²SCAN": 2.22, "PBEsol": 1.97, "LDA": 2.01, "HSE06": 3.8}], "agreement": {"margin": 0.03, "all methods": {"on_each_member's_sign": {"agree": 7, "disagree": 0}, "on_each_pair's_order": {"agree": 18, "disagree": 0, "too_close_to_tell": 3}}, "r²SCAN against r²SCAN+rVV10": {"on_each_member's_sign": {"agree": 7, "disagree": 0}, "on_each_pair's_order": {"agree": 20, "disagree": 0, "too_close_to_tell": 1}, "mean_difference": -0.04, "mean_absolute_difference_as_percent_of_the_mean_size": 1.7, "mean_absolute_difference_in_changes_between_members_as_percent_of_their_mean_size": 12.1}, "PBEsol against r²SCAN+rVV10": {"on_each_member's_sign": {"agree": 7, "disagree": 0}, "on_each_pair's_order": {"agree": 19, "disagree": 0, "too_close_to_tell": 2}, "mean_difference": -0.286, "mean_absolute_difference_as_percent_of_the_mean_size": 12.0, "mean_absolute_difference_in_changes_between_members_as_percent_of_their_mean_size": 15.7}, "LDA against r²SCAN+rVV10": {"on_each_member's_sign": {"agree": 7, "disagree": 0}, "on_each_pair's_order": {"agree": 19, "disagree": 0, "too_close_to_tell": 2}, "mean_difference": -0.23, "mean_absolute_difference_as_percent_of_the_mean_size": 9.7, "mean_absolute_difference_in_changes_between_members_as_percent_of_their_mean_size": 17.1}, "HSE06 against r²SCAN+rVV10": {"on_each_member's_sign": {"agree": 7, "disagree": 0}, "on_each_pair's_order": {"agree": 21, "disagree": 0}, "mean_difference": 1.62, "mean_absolute_difference_as_percent_of_the_mean_size": 68.0, "mean_absolute_difference_in_changes_between_members_as_percent_of_their_mean_size": 32.1}}}, {"quantity": "the barrier to uniform reversal by the tetragonal structure, in meV per formula unit", "methods_and_checks": ["DFT, from structures that the learned potential PET-MAD proposed. Each semilocal functional has its own relaxations, and any other method is a single point on those of r²SCAN+rVV10. A film is a bulk cell, strained from its own composition's stress-free polar phase. A barrier is its top over the starting state, so it leaves out the larger climb from any lower structure on the way. Barriers have no measured values. The nearest checks against measurements follow, for r²SCAN+rVV10. The steepest slope of a uniform reversal's energy against its polarisation, on the route where it's least, against the coercive fields along c of (111) HfO2 films with Ce, Y or Zr: 7.7 times as large on 5 values (mark 50%). This missed our marks. Films switch by nuclei and moving walls."], "members": [{"member": "-3%", "r²SCAN+rVV10": 53.6, "r²SCAN": 53.7, "PBEsol": 46.1, "LDA": 39.1, "HSE06": 47.1}, {"member": "-2%", "r²SCAN+rVV10": 52.0, "r²SCAN": 51.9, "PBEsol": 45.9, "LDA": 40.4, "HSE06": 47.6}, {"member": "-1%", "r²SCAN+rVV10": 52.4, "r²SCAN": 52.1, "PBEsol": 47.4, "LDA": 42.8, "HSE06": 49.0}, {"member": "0%", "r²SCAN+rVV10": 53.1, "r²SCAN": 53.8, "PBEsol": 49.3, "LDA": 46.3, "HSE06": 50.8}, {"member": "1%", "r²SCAN+rVV10": 54.4, "r²SCAN": 53.4, "PBEsol": 51.9, "LDA": 50.8, "HSE06": 52.8}, {"member": "2%", "note": "Its own record lists a doubt. In r²SCAN the band by the tetragonal structure settled on another way than in r²SCAN+rVV10, so its top (44.9 meV per formula unit) isn't counted as this route's barrier. In LDA the band by the tetragonal structure settled on another way than in r²SCAN+rVV10, so its top (52.9 meV per formula unit) isn't counted as this route's barrier.", "r²SCAN+rVV10": 53.3, "PBEsol": 52.0, "HSE06": 52.9}, {"member": "3%", "note": "Its own record lists a doubt. In r²SCAN+rVV10 the band by the tetragonal structure passes through a structure 82 meV per formula unit below both polar states. The barrier that is given counts from the start, and the climb out of that structure is larger. In r²SCAN the band by the tetragonal structure falls into another phase, and has its top between two forms of that, so its top (26.8 meV per formula unit) isn't counted as this route's barrier. In LDA the band by the tetragonal structure falls into another phase, and has its top between two forms of that, so its top (39.1 meV per formula unit) isn't counted as this route's barrier.", "r²SCAN+rVV10": 36.0, "PBEsol": 35.9, "HSE06": 29.1}], "agreement": {"margin": 2.0, "all methods": {"on_each_member's_sign": {"agree": 7, "disagree": 0}, "on_each_pair's_order": {"agree": 6, "disagree": 0, "too_close_to_tell": 15}}, "PBEsol against r²SCAN+rVV10": {"on_each_member's_sign": {"agree": 7, "disagree": 0}, "on_each_pair's_order": {"agree": 7, "disagree": 0, "too_close_to_tell": 14}, "mean_difference": -3.76, "mean_absolute_difference_as_percent_of_the_mean_size": 7.4, "mean_absolute_difference_in_changes_between_members_as_percent_of_their_mean_size": 57.8}, "HSE06 against r²SCAN+rVV10": {"on_each_member's_sign": {"agree": 7, "disagree": 0}, "on_each_pair's_order": {"agree": 7, "disagree": 0, "too_close_to_tell": 14}, "mean_difference": -3.64, "mean_absolute_difference_as_percent_of_the_mean_size": 7.2, "mean_absolute_difference_in_changes_between_members_as_percent_of_their_mean_size": 53.0}, "r²SCAN against r²SCAN+rVV10": {"on_each_member's_sign": {"agree": 5, "disagree": 0}, "on_each_pair's_order": {"agree": 0, "disagree": 0, "too_close_to_tell": 10}, "mean_difference": -0.12, "mean_absolute_difference_as_percent_of_the_mean_size": 0.8, "mean_absolute_difference_in_changes_between_members_as_percent_of_their_mean_size": null}, "LDA against r²SCAN+rVV10": {"on_each_member's_sign": {"agree": 5, "disagree": 0}, "on_each_pair's_order": {"agree": 1, "disagree": 0, "too_close_to_tell": 9}, "mean_difference": -9.22, "mean_absolute_difference_as_percent_of_the_mean_size": 17.4, "mean_absolute_difference_in_changes_between_members_as_percent_of_their_mean_size": null}}}, {"quantity": "the barrier to uniform reversal across the cation planes, in meV per formula unit", "methods_and_checks": ["DFT, from structures that the learned potential PET-MAD proposed. Each semilocal functional has its own relaxations, and any other method is a single point on those of r²SCAN+rVV10. A film is a bulk cell, strained from its own composition's stress-free polar phase. A barrier is its top over the starting state, so it leaves out the larger climb from any lower structure on the way. Barriers have no measured values. The nearest checks against measurements follow, for r²SCAN+rVV10. The steepest slope of a uniform reversal's energy against its polarisation, on the route where it's least, against the coercive fields along c of (111) HfO2 films with Ce, Y or Zr: 7.7 times as large on 5 values (mark 50%). This missed our marks. Films switch by nuclei and moving walls."], "members": [{"member": "-3%", "r²SCAN+rVV10": 105.4, "r²SCAN": 114.8, "PBEsol": 107.3, "LDA": 107.1, "HSE06": 127.0}, {"member": "-2%", "r²SCAN+rVV10": 125.9, "r²SCAN": 137.3, "PBEsol": 127.5, "LDA": 126.6, "HSE06": 151.3}, {"member": "-1%", "r²SCAN+rVV10": 142.3, "r²SCAN": 155.1, "PBEsol": 143.9, "LDA": 140.4, "HSE06": 171.5}, {"member": "0%", "r²SCAN+rVV10": 148.6, "r²SCAN": 162.1, "PBEsol": 152.4, "LDA": 148.3, "HSE06": 181.0}, {"member": "1%", "r²SCAN+rVV10": 150.3, "r²SCAN": 166.6, "PBEsol": 153.6, "LDA": 146.2, "HSE06": 186.5}, {"member": "2%", "r²SCAN+rVV10": 152.4, "r²SCAN": 172.3, "PBEsol": 154.7, "LDA": 142.3, "HSE06": 192.8}, {"member": "3%", "r²SCAN+rVV10": 157.8, "r²SCAN": 182.8, "PBEsol": 158.6, "LDA": 139.8, "HSE06": 204.0}], "agreement": {"margin": 2.0, "all methods": {"on_each_member's_sign": {"agree": 7, "disagree": 0}, "on_each_pair's_order": {"agree": 13, "disagree": 6, "too_close_to_tell": 2}}, "r²SCAN against r²SCAN+rVV10": {"on_each_member's_sign": {"agree": 7, "disagree": 0}, "on_each_pair's_order": {"agree": 20, "disagree": 0, "too_close_to_tell": 1}, "mean_difference": 15.5, "mean_absolute_difference_as_percent_of_the_mean_size": 11.0, "mean_absolute_difference_in_changes_between_members_as_percent_of_their_mean_size": 30.8}, "PBEsol against r²SCAN+rVV10": {"on_each_member's_sign": {"agree": 7, "disagree": 0}, "on_each_pair's_order": {"agree": 19, "disagree": 0, "too_close_to_tell": 2}, "mean_difference": 2.19, "mean_absolute_difference_as_percent_of_the_mean_size": 1.6, "mean_absolute_difference_in_changes_between_members_as_percent_of_their_mean_size": 6.0}, "LDA against r²SCAN+rVV10": {"on_each_member's_sign": {"agree": 7, "disagree": 0}, "on_each_pair's_order": {"agree": 13, "disagree": 5, "too_close_to_tell": 3}, "mean_difference": -4.57, "mean_absolute_difference_as_percent_of_the_mean_size": 3.7, "mean_absolute_difference_in_changes_between_members_as_percent_of_their_mean_size": 38.7}, "HSE06 against r²SCAN+rVV10": {"on_each_member's_sign": {"agree": 7, "disagree": 0}, "on_each_pair's_order": {"agree": 20, "disagree": 0, "too_close_to_tell": 1}, "mean_difference": 33.1, "mean_absolute_difference_as_percent_of_the_mean_size": 23.5, "mean_absolute_difference_in_changes_between_members_as_percent_of_their_mean_size": 50.8}}}, {"quantity": "the barrier on the lowest free path found, in meV per formula unit", "methods_and_checks": ["DFT, from structures that the learned potential PET-MAD proposed. Each semilocal functional has its own relaxations, and any other method is a single point on those of r²SCAN+rVV10. A film is a bulk cell, strained from its own composition's stress-free polar phase. A barrier is its top over the starting state, so it leaves out the larger climb from any lower structure on the way. On a free path the rows of atoms needn't reverse in step, so its barrier depends on the cell's size. The main method is r²SCAN+rVV10. The other methods have only the saddle that is highest in the main one. Barriers have no measured values. The nearest checks against measurements follow, for r²SCAN+rVV10. The steepest slope of a uniform reversal's energy against its polarisation, on the route where it's least, against the coercive fields along c of (111) HfO2 films with Ce, Y or Zr: 7.7 times as large on 5 values (mark 50%). This missed our marks. Films switch by nuclei and moving walls."], "members": [{"member": "-3%", "note": "Its own record lists a doubt. In PET-MAD the free path passes through a structure 35 meV per formula unit below both polar states. The barrier that is given counts from the start, and the climb out of that structure is larger.", "r²SCAN+rVV10": 29.7, "r²SCAN": 33.3, "PBEsol": 31.2, "LDA": 31.5, "HSE06": 38.1}, {"member": "-2%", "r²SCAN+rVV10": 34.3, "r²SCAN": 33.5, "PBEsol": 31.6, "LDA": 35.5, "HSE06": 36.7}, {"member": "-1%", "r²SCAN+rVV10": 37.1, "r²SCAN": 36.6, "PBEsol": 33.9, "LDA": 37.3, "HSE06": 39.7}, {"member": "0%", "r²SCAN+rVV10": 38.8, "r²SCAN": 39.8, "PBEsol": 36.2, "LDA": 38.6, "HSE06": 42.7}, {"member": "1%", "note": "Its own record lists a doubt. On the free path HSE06 has only a point at the r²SCAN+rVV10 top, and is much lower there. Its own top may lie elsewhere on that path and be higher.", "r²SCAN+rVV10": 37.2, "r²SCAN": 27.1, "PBEsol": 31.9, "LDA": 40.6, "HSE06": 23.2}, {"member": "2%", "note": "Its rows are in step at its top. Its own record lists a doubt. In PET-MAD the free path passes through a structure 60 meV per formula unit below both polar states. The barrier that is given counts from the start, and the climb out of that structure is larger. On the free path HSE06 has only a point at the r²SCAN+rVV10 top, and is much lower there. Its own top may lie elsewhere on that path and be higher.", "r²SCAN+rVV10": 16.6, "r²SCAN": 9.4, "PBEsol": 14.6, "LDA": 24.0, "HSE06": 6.3}, {"member": "3%", "note": "Its rows are in step at its top. Its own record lists a doubt. In PET-MAD the free path passes through a structure 90 meV per formula unit below both polar states. The barrier that is given counts from the start, and the climb out of that structure is larger. The structure found as the free path's top lies no higher than an end of its path in HSE06 (-2.1 meV per formula unit), so it's no top there, and isn't given as a barrier.", "r²SCAN+rVV10": 6.2, "r²SCAN": 0.6, "PBEsol": 4.8, "LDA": 11.2}], "agreement": {"margin": 2.0, "all methods": {"on_each_member's_sign": {"agree": 6, "disagree": 0, "too_close_to_tell": 1}, "on_each_pair's_order": {"agree": 13, "disagree": 3, "too_close_to_tell": 5}}, "r²SCAN against r²SCAN+rVV10": {"on_each_member's_sign": {"agree": 6, "disagree": 0, "too_close_to_tell": 1}, "on_each_pair's_order": {"agree": 15, "disagree": 2, "too_close_to_tell": 4}, "mean_difference": -2.8, "mean_absolute_difference_as_percent_of_the_mean_size": 14.4, "mean_absolute_difference_in_changes_between_members_as_percent_of_their_mean_size": 42.8}, "PBEsol against r²SCAN+rVV10": {"on_each_member's_sign": {"agree": 7, "disagree": 0}, "on_each_pair's_order": {"agree": 15, "disagree": 0, "too_close_to_tell": 6}, "mean_difference": -2.24, "mean_absolute_difference_as_percent_of_the_mean_size": 9.4, "mean_absolute_difference_in_changes_between_members_as_percent_of_their_mean_size": 16.9}, "LDA against r²SCAN+rVV10": {"on_each_member's_sign": {"agree": 7, "disagree": 0}, "on_each_pair's_order": {"agree": 17, "disagree": 0, "too_close_to_tell": 4}, "mean_difference": 2.69, "mean_absolute_difference_as_percent_of_the_mean_size": 9.6, "mean_absolute_difference_in_changes_between_members_as_percent_of_their_mean_size": 23.6}, "HSE06 against r²SCAN+rVV10": {"on_each_member's_sign": {"agree": 6, "disagree": 0}, "on_each_pair's_order": {"agree": 8, "disagree": 2, "too_close_to_tell": 5}, "mean_difference": -1.17, "mean_absolute_difference_as_percent_of_the_mean_size": 21.5, "mean_absolute_difference_in_changes_between_members_as_percent_of_their_mean_size": 113.6}}}, {"quantity": "the polarisation that reverses by the tetragonal structure, in μC/cm²", "methods_and_checks": ["DFT, from structures that the learned potential PET-MAD proposed. Each semilocal functional has its own relaxations, and any other method is a single point on those of r²SCAN+rVV10. A film is a bulk cell, strained from its own composition's stress-free polar phase. The nearest checks against measurements follow, for r²SCAN+rVV10. The polarisation by the tetragonal route, against spontaneous ones inferred from Y-doped HfO2 films: 12% off on 3 values (mark 20%). This met our marks. That polarisation, against √3 times the remanent one of (111) HfO2 films with Ce, Y or Zr: 2.1 times as large on 5 values (mark 20%); the changes are 46% off; 2 of 2 go the right way. This missed our marks. A remanent value counts only the part of a film that is polar and switches."], "members": [{"member": "-3%", "r²SCAN+rVV10": 60.5, "r²SCAN": 59.1, "PBEsol": 60.3, "LDA": 61.0}, {"member": "-2%", "r²SCAN+rVV10": 57.4, "r²SCAN": 55.8, "PBEsol": 57.4, "LDA": 58.4}, {"member": "-1%", "r²SCAN+rVV10": 54.4, "r²SCAN": 52.6, "PBEsol": 54.5, "LDA": 56.0}, {"member": "0%", "r²SCAN+rVV10": 51.3, "r²SCAN": 49.2, "PBEsol": 51.6, "LDA": 53.5}, {"member": "1%", "r²SCAN+rVV10": 47.9, "r²SCAN": 45.4, "PBEsol": 48.3, "LDA": 50.9}, {"member": "2%", "r²SCAN+rVV10": 43.8, "r²SCAN": 40.8, "PBEsol": 44.4, "LDA": 47.9}, {"member": "3%", "r²SCAN+rVV10": 38.7, "r²SCAN": 34.5, "PBEsol": 39.4, "LDA": 44.1}], "agreement": {"margin": 0.3, "all methods": {"on_each_member's_sign": {"agree": 7, "disagree": 0}, "on_each_pair's_order": {"agree": 21, "disagree": 0}}, "r²SCAN against r²SCAN+rVV10": {"on_each_member's_sign": {"agree": 7, "disagree": 0}, "on_each_pair's_order": {"agree": 21, "disagree": 0}, "mean_difference": -2.37, "mean_absolute_difference_as_percent_of_the_mean_size": 4.7, "mean_absolute_difference_in_changes_between_members_as_percent_of_their_mean_size": 12.0}, "PBEsol against r²SCAN+rVV10": {"on_each_member's_sign": {"agree": 7, "disagree": 0}, "on_each_pair's_order": {"agree": 21, "disagree": 0}, "mean_difference": 0.271, "mean_absolute_difference_as_percent_of_the_mean_size": 0.6, "mean_absolute_difference_in_changes_between_members_as_percent_of_their_mean_size": 4.2}, "LDA against r²SCAN+rVV10": {"on_each_member's_sign": {"agree": 7, "disagree": 0}, "on_each_pair's_order": {"agree": 21, "disagree": 0}, "mean_difference": 2.54, "mean_absolute_difference_as_percent_of_the_mean_size": 5.0, "mean_absolute_difference_in_changes_between_members_as_percent_of_their_mean_size": 22.5}}}, {"quantity": "the polarisation that reverses across the cation planes, in μC/cm²", "methods_and_checks": ["DFT, from structures that the learned potential PET-MAD proposed. Each semilocal functional has its own relaxations, and any other method is a single point on those of r²SCAN+rVV10. A film is a bulk cell, strained from its own composition's stress-free polar phase. The nearest checks against measurements follow, for r²SCAN+rVV10. The polarisation by the tetragonal route, against spontaneous ones inferred from Y-doped HfO2 films: 12% off on 3 values (mark 20%). This met our marks. That polarisation, against √3 times the remanent one of (111) HfO2 films with Ce, Y or Zr: 2.1 times as large on 5 values (mark 20%); the changes are 46% off; 2 of 2 go the right way. This missed our marks. A remanent value counts only the part of a film that is polar and switches."], "members": [{"member": "-3%", "r²SCAN+rVV10": 67.0, "r²SCAN": 67.7, "PBEsol": 67.6, "LDA": 69.0}, {"member": "-2%", "r²SCAN+rVV10": 67.5, "r²SCAN": 68.4, "PBEsol": 67.9, "LDA": 68.9}, {"member": "-1%", "r²SCAN+rVV10": 68.0, "r²SCAN": 69.2, "PBEsol": 68.3, "LDA": 68.8}, {"member": "0%", "r²SCAN+rVV10": 68.7, "r²SCAN": 70.2, "PBEsol": 68.8, "LDA": 68.8}, {"member": "1%", "r²SCAN+rVV10": 69.8, "r²SCAN": 71.7, "PBEsol": 69.7, "LDA": 69.0}, {"member": "2%", "r²SCAN+rVV10": 71.6, "r²SCAN": 74.0, "PBEsol": 71.4, "LDA": 69.7}, {"member": "3%", "r²SCAN+rVV10": 74.6, "r²SCAN": 78.2, "PBEsol": 74.2, "LDA": 71.2}], "agreement": {"margin": 0.3, "all methods": {"on_each_member's_sign": {"agree": 7, "disagree": 0}, "on_each_pair's_order": {"agree": 11, "disagree": 0, "too_close_to_tell": 10}}, "r²SCAN against r²SCAN+rVV10": {"on_each_member's_sign": {"agree": 7, "disagree": 0}, "on_each_pair's_order": {"agree": 21, "disagree": 0}, "mean_difference": 1.74, "mean_absolute_difference_as_percent_of_the_mean_size": 2.5, "mean_absolute_difference_in_changes_between_members_as_percent_of_their_mean_size": 37.8}, "PBEsol against r²SCAN+rVV10": {"on_each_member's_sign": {"agree": 7, "disagree": 0}, "on_each_pair's_order": {"agree": 20, "disagree": 0, "too_close_to_tell": 1}, "mean_difference": 0.1, "mean_absolute_difference_as_percent_of_the_mean_size": 0.4, "mean_absolute_difference_in_changes_between_members_as_percent_of_their_mean_size": 14.0}, "LDA against r²SCAN+rVV10": {"on_each_member's_sign": {"agree": 7, "disagree": 0}, "on_each_pair's_order": {"agree": 11, "disagree": 0, "too_close_to_tell": 10}, "mean_difference": -0.257, "mean_absolute_difference_as_percent_of_the_mean_size": 2.1, "mean_absolute_difference_in_changes_between_members_as_percent_of_their_mean_size": 74.4}}}]}